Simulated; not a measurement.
{"formula": "C18H15AgN4O4", "space_group": "P-1", "property": "relaxed structure and formation energy", "method": {"name": "r²SCAN+rVV10", "program": "dft", "known_error": "On molecular and organic crystals with hydrogen in our tests, none with a Hubbard U, it put 14 formation energies 0.1 eV per atom below their measured enthalpies, and made volumes 5% too small, on average. Its competing phases and elements may have used one too. Put on one zero, their energies agreed within 0.13 meV per atom in nine of ten, but about one magnetic run in fifty ended in another state."}, "notes": ["The hull is built from a list of measured and predicted phases of these elements, in the same method. Most of those were relaxed by a learned potential and then loosely by DFT, which in a few left the potential's cell as it was.", "In our tests the cohesive energies of 22 transition metals missed by 0.4 eV per atom on average, and a compound carries its elements' errors in proportion.", "The formation energy leaves out zero-point energy, which matters with so much hydrogen.", "An organic compound can lie far above the hull and still keep, since its bonds change only over high barriers.", "The groups are judged by their atoms' distances, and leave out bonds to metals.", "A label such as C1 counts that element's sites, in the structure's order.", "The formation energy is relative to fcc Ag, graphite, O₂ molecules, N₂ molecules and H₂ molecules.", "Our list of phases has no other structure of this formula, so none was compared.", "r²SCAN+rVV10 puts Cu's and Ag's filled d levels too high, so such a compound's gap is typically 0.6 to 1.1 eV too narrow, and can close."], "values": {"formation_energy_eV_per_atom": -0.206, "energy_above_hull_meV_per_atom": 202, "cohesive_energy_eV_per_atom": 5.15, "band_gap_eV": 3.25, "gap_is_direct": false, "least_direct_gap_eV": 3.32, "density_g_per_cm3": 1.9, "volume_Å3_per_atom": 9.55, "magnetic_order": "none", "covalent_groups_of_non_metals_per_formula_unit": {"C9H8N2O2": 1, "C9H7N2O2": 1}, "dimensions_of_bonding": 1, "is_polar": false, "nearest_neighbours_Å": {"C–H": 1.08, "O–H": 1.21, "C–O": 1.23, "C–N": 1.32, "Ag–N": 2.13}, "neighbours": {"Ag": "2 N at 2.13 Å (180° apart) and 2 O at 2.92 Å [AgN₂O₂, flat, with angles of 80, 100 and 180°]", "C1, C2, C5 and C9": "1 H at 1.08 Å and 2 C at 1.39 to 1.40 Å (C–C–C 117 to 122°)", "C3": "2 O at 1.23 and 1.29 Å (126° apart) and 1 C at 1.53 Å", "C4": "1 H at 1.08 Å and 2 N at 1.32 and 1.35 Å (N–C–N 113°)", "C6 and C8": "1 N at 1.38 to 1.39 Å and 2 C at 1.39 to 1.41 Å", "C7": "2 H at 1.09 Å (106° apart), 1 N at 1.44 Å and 1 C at 1.53 Å (N–C–C 114°)", "O1": "1 H at 1.21 Å and 1 C at 1.29 Å", "O2": "1 C at 1.23 Å and 1 Ag at 2.92 Å (C–O–Ag 136°)", "N1": "2 C at 1.32 and 1.39 Å (106° apart) and 1 Ag at 2.13 Å", "N2": "3 C (1 at 1.35, 1 at 1.38 and 1 at 1.44 Å)", "H1": "2 O at 1.21 Å (180° apart)", "H2, H3, H4, H5, H6, H7 and H8": "1 C at 1.08 to 1.09 Å"}, "shortest_distances_of_other_pairs_Å": {"Ag–C": 3.07}, "lowest_mixture_of_other_formulas": [{"formula": "C", "share_of_atoms": 0.399}, {"formula": "NH4CH2O2N", "space_group": "Ibam", "share_of_atoms": 0.327, "formation_energy_eV_per_atom": -0.731, "structure_is_from": "the Materials Project"}, {"formula": "NH3·H2O", "space_group": "Pbca", "share_of_atoms": 0.25, "formation_energy_eV_per_atom": -0.675}, {"formula": "Ag", "share_of_atoms": 0.024}], "energy_above_that_mixture_meV_per_atom": 202}, "measured": ["Measured at 294 K: a = 6.345 Å, b = 8.129 Å, c = 8.659 Å, α = 75.09°, β = 83.11° and γ = 88.95° (Hu et al., CrystEngComm, 2008; COD 7201959). The relaxed volume is 6.3% smaller. In the measured cell, the relaxed fractional coordinates put every atom but H within 0.15 Å of its measured place, and every H within 0.32 Å. A measured place of H is often rough, above all where it was found with X-rays, which hardly see H and put it too near the atom that it is bonded to.", "Measured: volume 10.20 Å³/atom (294 K, diffraction)."], "structure": {"cell": {"a": 6.231, "b": 7.929, "c": 8.478, "alpha": 75.49, "beta": 82.1, "gamma": 90.38}, "sites": [["Ag", "1a", 0, 0, 0], ["C", "2i", 0.1584, 0.2018, 0.272], ["C", "2i", 0.2019, 0.2992, 0.1093], ["C", "2i", 0.2282, 0.4146, 0.6608], ["C", "2i", 0.3114, 0.7256, 0.1601], ["C", "2i", 0.3057, 0.0826, 0.3422], ["C", "2i", 0.3992, 0.2745, 0.0209], ["C", "2i", 0.4068, 0.4802, 0.7401], ["C", "2i", 0.4514, 0.843, 0.9084], ["C", "2i", 0.4975, 0.9418, 0.7461], ["O", "2i", 0.156, 0.5406, 0.5551], ["O", "2i", 0.1654, 0.261, 0.6978], ["N", "2i", 0.2712, 0.8386, 0.0252], ["N", "2i", 0.4938, 0.3469, 0.8609], ["H", "1g", 0, 0.5, 0.5], ["H", "2i", 0.0082, 0.219, 0.3462], ["H", "2i", 0.0863, 0.3886, 0.0542], ["H", "2i", 0.2048, 0.6939, 0.2759], ["H", "2i", 0.2626, 0.007, 0.4683], ["H", "2i", 0.342, 0.582, 0.7972], ["H", "2i", 0.3849, 0.0368, 0.695], ["H", "2i", 0.4607, 0.4576, 0.3552]], "relaxed_in": "r²SCAN+rVV10", "before_relaxation": {"source": "a measured one from the Crystallography Open Database", "space_group": "P-1", "cell": {"a": 6.345, "b": 8.129, "c": 8.659, "alpha": 75.09, "beta": 83.11, "gamma": 88.95}, "sites": [["Ag", "1a", 0, 0, 0], ["C", "2i", 0.1728, 0.2088, 0.2592], ["C", "2i", 0.212, 0.3015, 0.1015], ["C", "2i", 0.2272, 0.4144, 0.6634], ["C", "2i", 0.3152, 0.7296, 0.157], ["C", "2i", 0.3204, 0.0912, 0.3293], ["C", "2i", 0.4041, 0.275, 0.0166], ["C", "2i", 0.4044, 0.4763, 0.7389], ["C", "2i", 0.4483, 0.8417, 0.9115], ["C", "2i", 0.49, 0.9354, 0.7536], ["O", "2i", 0.1555, 0.536, 0.5566], ["O", "2i", 0.1645, 0.2682, 0.7041], ["N", "2i", 0.2712, 0.8405, 0.0255], ["N", "2i", 0.4937, 0.3442, 0.8608], ["H", "1g", 0, 0.5, 0.5], ["H", "2i", 0.0466, 0.2244, 0.3202], ["H", "2i", 0.114, 0.3786, 0.0537], ["H", "2i", 0.2241, 0.7044, 0.2527], ["H", "2i", 0.2884, 0.0292, 0.4358], ["H", "2i", 0.3501, 0.566, 0.7874], ["H", "2i", 0.3932, 0.0135, 0.7055], ["H", "2i", 0.4827, 0.4748, 0.3456]]}}, "notes_on_the_results": {"notes": ["DFT reaches this structure both by itself and after a learned potential has taken the relaxation's first steps. No distortion of lower symmetry was looked for, except any that an order of spins or orbitals brings, so the crystal may be unstable against one.", "Its volume ends 6% smaller than in the measured structure from which it began. The calculation leaves out thermal and zero-point expansion.", "The strongest bonds, judged by their lengths, form chains, and the shortest contact between those is H–H at 2.15 Å. Between atoms other than H it is Ag–O at 2.92 Å.", "No moments survive from a start with parallel spins.", "The band gap is indirect, from the zone-boundary point k = (0.5, −0.5, 0) to a point near k = (0.32, 0.03, −0.23). The least direct gap lies at a point near k = (−0.22, 0.11, 0.36). Here k is in the reciprocal axes of the conventional cell."]}, "run_times": {"relaxation_and_ground_state": ["The learned potential PET-MAD, first guess at the structure, which DFT may not use (42 atoms): 49 s on 4 vCPUs (AMD EPYC).", "r²SCAN+rVV10 single point, 2 runs (42 atoms, 24 k-points, spin-polarised): 10 to 16 s each on 16 vCPUs (AMD EPYC).", "r²SCAN+rVV10 relaxation, 5 runs (42 atoms): from 10 s (24 k-points, 2 steps) to 36 s (24 k-points, 17 steps) on 16 vCPUs (AMD EPYC), summing to 1.9 min.", "r²SCAN+rVV10 single point with band energies, 3 runs (42 atoms, 24 k-points): from 9 s (bands at 15 k-points) to 19 s (bands at 106 k-points) on 16 vCPUs (AMD EPYC), summing to 39 s.", "Together these used 51 vCPU-minutes."]}}